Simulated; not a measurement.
{"material": "amorphous Ho₂Mg₂O₅ on monolayer MoSe₂", "family": "amorphous insulators on monolayer channels", "design": {"channel": "MoSe2", "host": "Mg", "guest": "Ho", "share": 0.5, "nitrogen": 0}, "what": "one periodic stack of amorphous Ho₂Mg₂O₅ and monolayer MoSe₂, with two interfaces", "formula": "Ho30Mg30Mo12H8O79Se24", "method": "A stack is periodic, with one perfect trigonal prismatic sheet of 12 formula units between the two faces of a film of the insulator. The film was melted and quenched alone by the learned potential PET-MAD, with every mass set to 25 u, and four hydrogens on each face, which extra anions balance (two H₂O in an oxide). Restraints kept it within 21 Å, the anions apart, and each hydrogen on an anion near its face. That potential, with D3's dispersion, laid the sheet on the film and set the stack's height. Then r²SCAN+rVV10 relaxed its atoms for up to about eight steps at Γ, and r²SCAN at one other k-point lined up the sheet and the film's middle by the potentials at their atoms. The insulator's edges are medians over 6 cells of the glass alone, which PET-MAD quenched and r²SCAN relaxed. They are from PBE0 with 1/ε∞ of exact exchange, in one snapshot of PET-MAD's zero-point and 300 K vibrations. The sheet is cut from the 2H crystal, as r²SCAN+rVV10 relaxes that. Its edges are the free sheet's in HSE06, each moved as spin–orbit coupling moves r²SCAN's. The code is our DFT code, but for the crystal, the spin–orbit shifts and the glass's ε∞, which are VASP's.", "check_against_measurements": {"summary": "This method failed its check, against 20 barriers for holes by photoemission on MoS₂ and WS₂ of one or more layers. A change of insulator was 1.31 eV off (root mean square), where 0.5 was allowed and predicting no change gives 1.28. The values were 1.0 eV off, and the worst, one each of TiO₂ and ZnO, 2.5 eV. Three changes of channel on silica were 0.95 eV off, against 0.57. Six conduction edges by internal photoemission were from 0.4 eV too low to 1.4 eV too high. These figures are from before hydrogen was tethered to the anions in the melt. The channel's gap, which the barrier for electrons subtracts, is unchecked, as are the density, the permittivity and the bonds.", "properties": {}}, "known_limit": "Where our DFT code holds a lanthanide's 4f shell in the core, it uses pslibrary's PAW files with an added f projector. That projector was set by agreement with VASP, so a repeat in VASP isn't wholly independent.", "caveats": ["The barriers rest on the dipoles of the film's faces, which the potential and the assumed amount of hydrogen set, and the standard errors leave that out. The potential feels no long-range field, and nothing keeps a film unpolarised. So a stack's barriers are for the film's middle, between faces whose own can differ by 2 eV. An insulator that is grown on a sheet may meet it quite differently, and its screening of the sheet's gap isn't included.", "A stack has a gap if r²SCAN gives it over 0.3 eV at its one k-point. The others are averaged in, and the mean is unsound if they are the majority.", "The learned potential treated Ho as Y. DFT has Ho with its 4f shell in the core, so the edges leave out any 4f levels.", "By our own rule, a cell is partly crystallised if its cations' strongest Bragg peak is over half a perfect crystal's. Glassy ones have 0.15 to 0.4 of it, and some lie between.", "The hybrid's gaps of these glasses can miss those of real films by about 2 eV either way. Silica's is 9.9 eV against a measured 8.9 (Afanas'ev and Stesmans, 2000).", "The quick quench leaves defects in some films, such as molecules of water, or silicon with under four anions."], "this_stack": {"electron_barrier_ev": 3.017, "hole_barrier_ev": 0.917, "r2scan_gap_at_one_k_point_ev": 1.384}, "mean_of_all_stacks": {"electron_barrier_ev": 3.032, "hole_barrier_ev": 0.902, "percent_with_a_gap": 100.0}, "partly_crystallised": false, "strongest_bragg_peak_of_the_cations": 0.372, "closest_pair_across_without_hydrogen": {"atoms": "Se–O", "angstrom": 3.02}, "hydrogens_on_no_anion": 0, "oxygens_with_two_or_more_hydrogens": 0, "quench_ps": 15.0, "structure_from_learned_potential": {"lattice_angstrom": [[11.46, 0.0, 0.0], [-5.73, 9.924, 0.0], [0.0, 0.0, 25.476]], "sites_fractional": [["Mo", 0.1469, 0.6768, 0.0617], ["Se", 0.8146, 0.3452, 0.9967], ["Se", 0.812, 0.3413, 0.1269], ["Mo", 0.315, 0.0098, 0.0604], ["Se", 0.9793, 0.6767, 0.9979], ["Se", 0.9811, 0.6749, 0.1279], ["Mo", 0.1457, 0.1751, 0.0609], ["Se", 0.8113, 0.8441, 0.0023], ["Se", 0.8123, 0.8421, 0.1283], ["Mo", 0.3115, 0.5076, 0.0608], ["Se", 0.9772, 0.175, 0.9973], ["Se", 0.9829, 0.1791, 0.1275], ["Mo", 0.4782, 0.8426, 0.0606], ["Se", 0.1447, 0.5087, 0.9965], ["Se", 0.1472, 0.5098, 0.1266], ["Mo", 0.4803, 0.3414, 0.0607], ["Se", 0.1438, 0.0065, 0.9966], ["Se", 0.1519, 0.0125, 0.1262], ["Mo", 0.6436, 0.6731, 0.0636], ["Se", 0.3123, 0.3412, 0.9955], ["Se", 0.3134, 0.3411, 0.1245], ["Mo", 0.8128, 0.0127, 0.064], ["Se", 0.4807, 0.6749, 0.9965], ["Se", 0.4746, 0.6747, 0.1254], ["Mo", 0.6464, 0.1772, 0.0607], ["Se", 0.3122, 0.8415, 0.9955], ["Se", 0.3138, 0.8443, 0.1259], ["Mo", 0.8136, 0.5098, 0.0626], ["Se", 0.4807, 0.1764, 0.9949], ["Se", 0.4803, 0.1761, 0.1256], ["Mo", 0.9819, 0.8425, 0.0638], ["Se", 0.6488, 0.5118, 0.997], ["Se", 0.6432, 0.5056, 0.1278], ["Mo", 0.979, 0.3424, 0.0623], ["Se", 0.6485, 0.0098, 0.9966], ["Se", 0.6409, 0.0101, 0.1258], ["O", 0.1462, 0.011, 0.6746], ["O", 0.3915, 0.2097, 0.5328], ["O", 0.2969, 0.4223, 0.2369], ["O", 0.3147, 0.9308, 0.7603], ["O", 0.9084, 0.1167, 0.4433], ["O", 0.6967, 0.0337, 0.6866], ["O", 0.5781, 0.4841, 0.3119], ["O", 0.9937, 0.6508, 0.5652], ["Mg", 0.1279, 0.6041, 0.524], ["O", 0.8753, 0.3175, 0.7319], ["O", 0.5055, 0.3915, 0.4348], ["Ho", 0.7464, 0.6476, 0.7421], ["O", 0.0071, 0.3907, 0.382], ["Mg", 0.4903, 0.4814, 0.2432], ["Ho", 0.6859, 0.5937, 0.4632], ["O", 0.3679, 0.76, 0.8513], ["Mg", 0.5174, 0.4336, 0.6513], ["O", 0.3922, 0.8107, 0.376], ["Ho", 0.8238, 0.4464, 0.5727], ["Mg", 0.0325, 0.7814, 0.4094], ["O", 0.4319, 0.5436, 0.6224], ["Ho", 0.5996, 0.9798, 0.6063], ["Ho", 0.7886, 0.1356, 0.7908], ["Ho", 0.8677, 0.4651, 0.7943], ["O", 0.5703, 0.1056, 0.5463], ["O", 0.1529, 0.9231, 0.4679], ["Ho", 0.0871, 0.7916, 0.76], ["O", 0.8386, 0.6109, 0.3997], ["O", 0.6982, 0.2324, 0.4361], ["O", 0.2202, 0.9258, 0.5778], ["O", 0.4328, 0.2834, 0.2317], ["O", 0.0913, 0.9678, 0.7994], ["Ho", 0.9073, 0.1871, 0.6715], ["Ho", 0.7623, 0.1349, 0.4957], ["Ho", 0.4912, 0.9314, 0.7222], ["Mg", 0.7169, 0.3278, 0.6929], ["Ho", 0.2687, 0.079, 0.3889], ["O", 0.5167, 0.5686, 0.5129], ["Ho", 0.3548, 0.973, 0.5096], ["O", 0.4242, 0.059, 0.328], ["O", 0.418, 0.1089, 0.855], ["Ho", 0.7826, 0.9119, 0.4034], ["O", 0.3295, 0.7593, 0.5181], ["Ho", 0.0426, 0.5236, 0.6866], ["Ho", 0.2079, 0.5418, 0.258], ["O", 0.4415, 0.7303, 0.7522], ["O", 0.9996, 0.9429, 0.5613], ["Mg", 0.8038, 0.8613, 0.2448], ["O", 0.8297, 0.5224, 0.7121], ["Mg", 0.2371, 0.425, 0.6353], ["O", 0.1239, 0.6294, 0.3168], ["O", 0.2714, 0.4525, 0.8131], ["O", 0.8334, 0.0214, 0.8528], ["O", 0.8093, 0.8177, 0.3171], ["O", 0.6452, 0.3679, 0.6262], ["Mg", 0.8008, 0.8841, 0.5579], ["O", 0.7679, 0.7236, 0.6058], ["O", 0.321, 0.5234, 0.4394], ["Ho", 0.1912, 0.1272, 0.5976], ["Ho", 0.4095, 0.4446, 0.3723], ["O", 0.6436, 0.446, 0.824], ["Mg", 0.4919, 0.198, 0.5974], ["Mg", 0.2783, 0.867, 0.6388], ["Ho", 0.8762, 0.439, 0.438], ["Mg", 0.0336, 0.0135, 0.7325], ["O", 0.9846, 0.1478, 0.7513], ["Ho", 0.2065, 0.5969, 0.3924], ["Ho", 0.0424, 0.0509, 0.4789], ["Ho", 0.5611, 0.0468, 0.3876], ["Ho", 0.2192, 0.2184, 0.259], ["O", 0.2238, 0.5113, 0.6993], ["O", 0.1091, 0.7389, 0.6753], ["O", 0.3376, 0.5651, 0.3278], ["O", 0.0272, 0.1472, 0.3215], ["O", 0.6863, 0.9841, 0.3404], ["Ho", 0.4583, 0.4584, 0.7958], ["O", 0.7692, 0.2766, 0.8373], ["Ho", 0.3376, 0.3631, 0.4931], ["O", 0.9237, 0.3638, 0.5145], ["O", 0.5817, 0.9745, 0.8019], ["Mg", 0.7295, 0.6378, 0.3451], ["O", 0.3087, 0.2404, 0.7751], ["Mg", 0.7511, 0.6359, 0.8557], ["O", 0.0932, 0.2424, 0.6308], ["O", 0.0287, 0.9743, 0.2452], ["Ho", 0.4905, 0.7345, 0.4748], ["Ho", 0.5368, 0.2681, 0.2978], ["Mg", 0.0516, 0.2396, 0.3923], ["O", 0.725, 0.4439, 0.4992], ["O", 0.1421, 0.8892, 0.3454], ["O", 0.5316, 0.5289, 0.7165], ["O", 0.1317, 0.1595, 0.8651], ["O", 0.6208, 0.9457, 0.4513], ["O", 0.6293, 0.677, 0.8158], ["Mg", 0.545, 0.7884, 0.8169], ["O", 0.9113, 0.8261, 0.7134], ["O", 0.8918, 0.6679, 0.8046], ["O", 0.8842, 0.7974, 0.893], ["Mg", 0.5558, 0.2678, 0.4733], ["O", 0.8119, 0.0685, 0.5738], ["O", 0.0768, 0.6333, 0.4498], ["Mg", 0.2576, 0.5952, 0.7788], ["Mg", 0.0628, 0.8226, 0.5302], ["O", 0.4483, 0.0432, 0.6516], ["O", 0.5722, 0.2178, 0.7439], ["O", 0.3726, 0.7865, 0.2615], ["O", 0.2047, 0.2243, 0.4264], ["Mg", 0.4252, 0.6301, 0.6904], ["Mg", 0.0044, 0.9466, 0.3252], ["Mg", 0.2599, 0.1077, 0.8328], ["O", 0.5982, 0.6998, 0.2418], ["O", 0.3744, 0.2522, 0.6438], ["Ho", 0.976, 0.8045, 0.6349], ["O", 0.5744, 0.8033, 0.5613], ["O", 0.6011, 0.6834, 0.3927], ["Mg", 0.9474, 0.4526, 0.3157], ["O", 0.0073, 0.3718, 0.262], ["O", 0.3308, 0.2462, 0.3307], ["O", 0.0852, 0.5949, 0.7732], ["Mg", 0.1509, 0.2673, 0.7941], ["Ho", 0.8547, 0.1738, 0.2934], ["O", 0.1422, 0.2347, 0.5312], ["O", 0.7505, 0.2978, 0.3118], ["O", 0.4269, 0.0896, 0.4385], ["O", 0.7821, 0.0176, 0.2317], ["O", 0.9122, 0.3578, 0.6275], ["Ho", 0.5223, 0.768, 0.3219], ["O", 0.9866, 0.9413, 0.4022], ["O", 0.7851, 0.8182, 0.4831], ["Mg", 0.2783, 0.8454, 0.3199], ["Mg", 0.9705, 0.9671, 0.8537], ["O", 0.1859, 0.5108, 0.5767], ["Mg", 0.5845, 0.2488, 0.8234], ["Mg", 0.4082, 0.9471, 0.8315], ["Mg", 0.3677, 0.6767, 0.5835], ["O", 0.4083, 0.7925, 0.6459], ["Mg", 0.0352, 0.3161, 0.5644], ["Ho", 0.3637, 0.1345, 0.7144], ["Mg", 0.5895, 0.6463, 0.5798], ["H", 0.7946, 0.0486, 0.196], ["H", 0.4094, 0.8444, 0.2314], ["H", 0.0611, 0.923, 0.2266], ["H", 0.559, 0.719, 0.2117], ["H", 0.3284, 0.7152, 0.8836], ["H", 0.1446, 0.2139, 0.8961], ["H", 0.7944, 0.0219, 0.8859], ["H", 0.8628, 0.8107, 0.9281]]}, "structure_after_r2scan": {"lattice_angstrom": [[11.46, 0.0, 0.0], [-5.73, 9.924, 0.0], [0.0, 0.0, 25.476]], "sites_fractional": [["Mo", 0.2414, 0.7818, 0.0561], ["Se", 0.9098, 0.4491, 0.9899], ["Se", 0.9068, 0.4487, 0.1208], ["Mo", 0.4092, 0.1163, 0.0565], ["Se", 0.0761, 0.7832, 0.9899], ["Se", 0.0744, 0.7812, 0.121], ["Mo", 0.2412, 0.2818, 0.0575], ["Se", 0.9094, 0.9518, 0.9913], ["Se", 0.9065, 0.9462, 0.1203], ["Mo", 0.4087, 0.615, 0.0561], ["Se", 0.0752, 0.282, 0.9916], ["Se", 0.0734, 0.2816, 0.1224], ["Mo", 0.5745, 0.949, 0.0546], ["Se", 0.2411, 0.6144, 0.9913], ["Se", 0.2419, 0.6147, 0.1218], ["Mo", 0.5743, 0.4466, 0.056], ["Se", 0.2429, 0.1166, 0.9914], ["Se", 0.2415, 0.1143, 0.1222], ["Mo", 0.7404, 0.7814, 0.0545], ["Se", 0.4068, 0.4469, 0.991], ["Se", 0.4102, 0.4489, 0.1218], ["Mo", 0.9072, 0.1164, 0.0564], ["Se", 0.5736, 0.7811, 0.9893], ["Se", 0.5759, 0.7838, 0.1199], ["Mo", 0.7407, 0.2834, 0.0546], ["Se", 0.4066, 0.9492, 0.9902], ["Se", 0.4095, 0.9485, 0.121], ["Mo", 0.9092, 0.6157, 0.055], ["Se", 0.5729, 0.2809, 0.9896], ["Se", 0.576, 0.2821, 0.1217], ["Mo", 0.0757, 0.9486, 0.0558], ["Se", 0.7398, 0.6125, 0.9904], ["Se", 0.7423, 0.6159, 0.1202], ["Mo", 0.0745, 0.4482, 0.0566], ["Se", 0.742, 0.1165, 0.9895], ["Se", 0.7385, 0.1174, 0.1197], ["O", 0.1243, 0.984, 0.6759], ["O", 0.3661, 0.1802, 0.5338], ["O", 0.2647, 0.3879, 0.2373], ["O", 0.2934, 0.9088, 0.7638], ["O", 0.8841, 0.0862, 0.4457], ["O", 0.6738, 0.0102, 0.6872], ["O", 0.5482, 0.4535, 0.3145], ["O", 0.9699, 0.6224, 0.5675], ["Mg", 0.1056, 0.578, 0.5258], ["O", 0.8563, 0.2945, 0.7336], ["O", 0.4819, 0.3636, 0.4367], ["Ho", 0.7261, 0.6219, 0.7439], ["O", 0.9823, 0.3625, 0.3851], ["Mg", 0.4583, 0.4513, 0.2469], ["Ho", 0.66, 0.5634, 0.4649], ["O", 0.3804, 0.762, 0.8658], ["Mg", 0.4947, 0.4064, 0.6527], ["O", 0.3676, 0.7796, 0.3785], ["Ho", 0.8009, 0.4183, 0.5738], ["Mg", 0.0067, 0.753, 0.411], ["O", 0.4082, 0.5162, 0.6235], ["Ho", 0.5767, 0.9528, 0.6078], ["Ho", 0.7691, 0.1148, 0.7912], ["Ho", 0.8469, 0.4417, 0.7954], ["O", 0.5455, 0.0756, 0.5476], ["O", 0.1312, 0.8968, 0.4691], ["Ho", 0.0658, 0.7673, 0.761], ["O", 0.8127, 0.5807, 0.4018], ["O", 0.6749, 0.2031, 0.4372], ["O", 0.1967, 0.8976, 0.5791], ["O", 0.4075, 0.2554, 0.2332], ["O", 0.0681, 0.9431, 0.8019], ["Ho", 0.8846, 0.163, 0.6733], ["Ho", 0.7361, 0.105, 0.4971], ["Ho", 0.4687, 0.9074, 0.7236], ["Mg", 0.6943, 0.3004, 0.6941], ["Ho", 0.2455, 0.0493, 0.3917], ["O", 0.4932, 0.5399, 0.5144], ["Ho", 0.3317, 0.945, 0.5114], ["O", 0.401, 0.0311, 0.3306], ["O", 0.4009, 0.0871, 0.8589], ["Ho", 0.7592, 0.8827, 0.4063], ["O", 0.307, 0.7322, 0.5187], ["Ho", 0.0157, 0.4975, 0.6873], ["Ho", 0.1829, 0.5121, 0.2625], ["O", 0.4095, 0.7025, 0.7539], ["O", 0.9772, 0.9166, 0.5621], ["Mg", 0.773, 0.8358, 0.2495], ["O", 0.8062, 0.4956, 0.715], ["Mg", 0.2123, 0.3956, 0.6358], ["O", 0.0999, 0.5996, 0.3201], ["O", 0.2521, 0.4281, 0.8135], ["O", 0.8301, 0.0299, 0.8575], ["O", 0.7855, 0.7869, 0.3196], ["O", 0.6235, 0.3411, 0.6271], ["Mg", 0.7781, 0.8582, 0.559], ["O", 0.7462, 0.6996, 0.6083], ["O", 0.2977, 0.4946, 0.4412], ["Ho", 0.1681, 0.0997, 0.5989], ["Ho", 0.3809, 0.4111, 0.3758], ["O", 0.6204, 0.4223, 0.8255], ["Mg", 0.4689, 0.1704, 0.5986], ["Mg", 0.2556, 0.8384, 0.6398], ["Ho", 0.8513, 0.4101, 0.441], ["Mg", 0.0108, 0.9865, 0.7336], ["O", 0.962, 0.1215, 0.7526], ["Ho", 0.1817, 0.5673, 0.3957], ["Ho", 0.0221, 0.0255, 0.4805], ["Ho", 0.539, 0.0189, 0.3894], ["Ho", 0.1915, 0.1877, 0.2628], ["O", 0.1965, 0.4822, 0.6989], ["O", 0.0864, 0.7128, 0.6771], ["O", 0.3096, 0.5311, 0.33], ["O", 0.0026, 0.1213, 0.323], ["O", 0.6618, 0.9528, 0.3408], ["Ho", 0.4399, 0.4348, 0.7956], ["O", 0.7484, 0.254, 0.8382], ["Ho", 0.3147, 0.3359, 0.4952], ["O", 0.8947, 0.332, 0.5161], ["O", 0.5653, 0.9498, 0.8016], ["Mg", 0.7025, 0.6063, 0.3473], ["O", 0.2922, 0.2162, 0.7749], ["Mg", 0.7265, 0.6118, 0.8565], ["O", 0.0679, 0.2115, 0.6322], ["O", 0.0045, 0.9509, 0.2461], ["Ho", 0.4693, 0.7075, 0.4769], ["Ho", 0.5092, 0.2386, 0.3002], ["Mg", 0.0266, 0.2111, 0.3948], ["O", 0.7026, 0.4169, 0.5006], ["O", 0.1193, 0.8628, 0.3469], ["O", 0.512, 0.5059, 0.7175], ["O", 0.1229, 0.1427, 0.8661], ["O", 0.5978, 0.9171, 0.4518], ["O", 0.6056, 0.6509, 0.8151], ["Mg", 0.5176, 0.7592, 0.8174], ["O", 0.8929, 0.7973, 0.7154], ["O", 0.8717, 0.6436, 0.8082], ["O", 0.8205, 0.788, 0.8916], ["Mg", 0.5318, 0.2388, 0.4749], ["O", 0.7868, 0.0419, 0.5748], ["O", 0.0523, 0.6034, 0.4516], ["Mg", 0.2264, 0.556, 0.7738], ["Mg", 0.0394, 0.795, 0.5316], ["O", 0.4251, 0.0149, 0.6535], ["O", 0.5494, 0.1899, 0.745], ["O", 0.3481, 0.7543, 0.2644], ["O", 0.1848, 0.1986, 0.4277], ["Mg", 0.403, 0.6075, 0.6907], ["Mg", 0.9805, 0.9187, 0.3274], ["Mg", 0.2433, 0.082, 0.8322], ["O", 0.57, 0.6715, 0.2434], ["O", 0.3514, 0.2248, 0.6449], ["Ho", 0.9551, 0.7793, 0.6361], ["O", 0.5507, 0.7764, 0.5619], ["O", 0.5743, 0.6535, 0.3945], ["Mg", 0.9213, 0.4234, 0.3191], ["O", 0.9816, 0.3436, 0.2648], ["O", 0.3055, 0.2155, 0.3323], ["O", 0.0622, 0.5696, 0.7737], ["Mg", 0.1336, 0.242, 0.7937], ["Ho", 0.8285, 0.145, 0.2961], ["O", 0.1207, 0.2071, 0.5326], ["O", 0.7223, 0.2654, 0.3129], ["O", 0.4038, 0.0591, 0.4399], ["O", 0.7633, 0.9964, 0.231], ["O", 0.8875, 0.3316, 0.6297], ["Ho", 0.4945, 0.7345, 0.3273], ["O", 0.9638, 0.9156, 0.4042], ["O", 0.7563, 0.7861, 0.4842], ["Mg", 0.2554, 0.8174, 0.3225], ["Mg", 0.9534, 0.9578, 0.856], ["O", 0.1614, 0.482, 0.5775], ["Mg", 0.5643, 0.2262, 0.8244], ["Mg", 0.3961, 0.9274, 0.8346], ["Mg", 0.3442, 0.6487, 0.5845], ["O", 0.3882, 0.7659, 0.6474], ["Mg", 0.0095, 0.285, 0.5651], ["Ho", 0.3411, 0.1069, 0.7144], ["Mg", 0.5676, 0.6205, 0.5814], ["H", 0.8057, 0.0342, 0.1977], ["H", 0.3918, 0.8182, 0.2364], ["H", 0.0365, 0.8979, 0.2283], ["H", 0.5279, 0.6934, 0.2151], ["H", 0.3157, 0.6907, 0.8875], ["H", 0.142, 0.2054, 0.8944], ["H", 0.7965, 0.045, 0.8899], ["H", 0.75, 0.8116, 0.8932]]}, "definitions": "The barrier for holes is the channel's valence edge less the insulator's, and that for electrons is the insulator's conduction edge less the channel's. By our own rule, the glass's valence edge passes over one filled level for every 20 anions, which in oxides usually puts it 0.2 to 0.7 eV under the highest, and with nitrogen can put it further. Its conduction edge passes over up to as many empty levels that are spread over fewer than ten atoms.", "run_times": ["r²SCAN and HSE06 on the channel in our DFT code, 2 runs (3 to 12 atoms): 10 to 58 s each on 16 vCPUs (AMD EPYC).", "melt, quench and vibrations of the glass with PET-MAD, 6 runs (108 atoms): 974 to 2,386 s each on 4 vCPUs (AMD EPYC, Intel Xeon).", "r²SCAN relaxation of the glass in our DFT code, 6 runs (108 atoms): 104 to 237 s each on 16 vCPUs (AMD EPYC).", "levels of the glass in our DFT code, once with HSE06 and twice with dielectric-dependent PBE0, 6 runs (108 atoms): 249 to 486 s each on 16 vCPUs (AMD EPYC, Intel Xeon).", "melt and quench of the film with PET-MAD, 16 runs (147 atoms): 894 to 2,949 s each on 4 vCPUs (AMD EPYC, Intel Xeon).", "relaxation of the sheet on the film with PET-MAD and D3, 16 runs (183 atoms): 288 to 731 s each on 4 vCPUs (AMD EPYC, Intel Xeon).", "r²SCAN+rVV10 relaxation of the stack in our DFT code, 16 runs (183 atoms): 102 to 398 s each on 16 vCPUs (AMD EPYC, Intel Xeon)."]}